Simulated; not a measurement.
{"formula": "Co4Ni", "space_group": "I4/m", "property": "electric field gradients and quadrupole couplings", "method": {"name": "r²SCAN", "program": "our DFT code", "known_error": "In our tests on 74 crystals, none a known magnet or with a U, 83 quadrupole couplings lay typically 10% from the measured ones, but small ones can be far off, and in four salts with nearly degenerate d orbitals Fe's Mössbauer splittings were mostly 1.6 to 3 times too large."}, "notes": ["The gradients are for atoms at rest. Vzz is the tensor's principal value of largest size. A coupling is the size of eQVzz/h, for the isotope's tabulated quadrupole moment Q (Stone, IAEA, INDC(NDS)-0833, 2021).", "The gradient at Ni is less sure than the known error says. In our repeats of gradients over 0.3 × 10²¹ V/m² that passed our other checks, our DFT code's and VASP's sizes differed by over a quarter at 17 of 48 sites of Ni and 12 of 44 of Ir, against 4% of all others.", "The gradients are those of the magnetic state, whose order, uneven filling of the orbitals or slight distortion can give a site a gradient or an asymmetry that the structure's symmetry forbids. Where it makes a site's atoms differ, the largest is given. An NQR line leaves out the hyperfine field of that order, which would split it.", "The remaining notes are on the crystal's structure and ground state.", "r²SCAN puts the magnetic metals Cr, Fe and Co too low in energy beside many of their compounds, so one that has been made can seem unstable, most of all where that element is among its competing phases.", "r²SCAN can give a metal moments that are too large, or that the real one lacks, and can choose the wrong order."], "caution": "Some of these results are doubtful; see the notes after them.", "values": {"sites": {"Co": {"Vzz_1e21_V_per_m2": 0.93, "asymmetry": 0.1, "Vzz_axis": "at right angles to c (along its bonds to Co and Ni)", "isotope": "59Co", "quadrupole_coupling_size_MHz": 9.45, "highest_NQR_line_MHz": 2.02}, "Ni": {"Vzz_1e21_V_per_m2": -0.1, "asymmetry": 0.0, "isotope": "61Ni", "quadrupole_coupling_size_MHz": 0.408, "highest_NQR_line_MHz": 0.204}}}, "structure": {"cell": {"a": 5.51, "c": 3.525}, "sites": [["Co", "8h", 0.2011, 0.4001, 0], ["Ni", "2a", 0, 0, 0]], "relaxed_in": "r²SCAN", "starting_structure": "a calculated one from the Alexandria database"}, "ground_state": {"method": "r²SCAN", "program": "our DFT code", "energy_above_hull_meV_per_atom": 27, "magnetic_order": "ferromagnetic"}, "notes_on_the_results": {"notes": ["Among the atoms of Co, Vzz lies along 2 different directions.", "By Löwdin's projections, Co's d orbitals hold 7.75 electrons, and dxy + dx²−y² − (dxz + dyz)/2 − dz² is +0.03, with z along the axis of Vzz. These counts move charge from anions to cations, so they compare only between sites with like neighbours, and to about 0.03 electron. A positive imbalance makes Vzz more positive, but uneven p orbitals, which aren't counted, often outweigh it.", "At Ni, a coarser mesh of k-points may change the gradient by up to a quarter, or by 0.04 × 10²¹ V/m² where it is small."]}, "run_times": {"this_property": ["Our DFT code, r²SCAN single point with electric field gradients, 2 runs (5 atoms, spin-polarised): 44 s (4,000 k-points) and 2.6 min (8,788 k-points) on 16 vCPUs.", "Our DFT code, r²SCAN single point (5 atoms, 2,048 k-points, spin-polarised): 73 s on 4 vCPUs (AMD EPYC).", "Together these used 58 vCPU-minutes."]}}